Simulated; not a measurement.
{"property": "migration barrier of a dopant or an impurity", "host": "SnO2", "host_structure": "rutile", "guest": "Ru", "defect": "interstitial Ru", "charge": 2, "unpaired_electrons": 0, "choice_of_charge": "A rough first look in r²SCAN tried the charges +4, +3, +2 and +1, and set aside +1, for which it had no lowest form that held its carriers. This one was taken as the lowest of the rest over part of the gap. It needn't be the stable one at a given Fermi level.", "definition": "The highest point of the lowest path that was found on which the guest can travel without end in at least one direction, counted from the defect's lowest form (a form is a relaxed local minimum), at a fixed charge and spin. As for diffusion in equilibrium, the path needn't pass through that form, though a guest that starts there has to get out of it first. The guest may take a host atom's site while that atom stays beside it (within 3.3 Å for the lowest form, unless the path has a lower one, and about 4.7 Å on the way, or 0.3 Å more in the larger cell). It leaves out the energy to form the defect, and any trapping at others.", "method": "Plane-wave PAW DFT in our DFT code, on the host's r²SCAN lattice, with the supercell fixed and all atoms free. Forms were relaxed from many starts and joined by climbing-image elastic bands, in r²SCAN at 420 eV, in 72 sites with one mean-value k-point. The search then went on from its low forms and hops in 270 sites with one mean-value k-point. In all it took 231 relaxations and 188 bands in r²SCAN. r²SCAN's barrier is from single points on the deciding structures, at 520 eV with 2×2×2 k-points. HSE06's adds to each of those the change from r²SCAN to HSE06 in the 72-site cell, where both relaxed the forms and the bands. HSE06 had no search of its own. The barrier has no spin polarisation. Single points at 420 eV, with the searches' k-points, then tested the lowest form and the highest saddle against r²SCAN's triplet and, if that lay under 2.5 eV above, against a start with opposite spins. Warnings about magnetism can come from those. A charged cell has a uniform background, and no correction, which would nearly cancel in a barrier. There is no zero-point, thermal, spin–orbit or added dispersion term.", "known_errors": "Against measured barriers of interstitials, r²SCAN missed 13 in covalent semiconductors, mostly silicon, by 0.11 eV on average (at worst 0.75 too low); 5 of H, Li and He in TiO₂, SnO₂ and In₂O₃ by 0.42 eV on average (at worst 1.15 too low); and 10 loosely measured ones, most in nitrides, by 0.43 eV on average (at worst 1.15 too low). HSE06 did about as well. None was of a halogen or in HfO₂, ZrO₂ or Al₂O₃, and a measured barrier can include trapping or be along a harder direction. The search can miss a lower form or path. A second one, with other random starts and twice the effort, moved 3 of 97 barriers by over 0.1 eV. VASP, on the same structures, came within 0.02 eV of 18 r²SCAN barriers of closed-shell defects in hosts with a gap, on average, and 0.11 at worst.", "doubts": ["Some of these results are doubtful; see the notes after them."], "migration_barrier_eV": {"r2SCAN": 2.59, "HSE06": 2.55}, "r2SCAN_barrier_is_for_travel": "in all three dimensions, to within about 0.05 eV", "directions": {"about": "These are r²SCAN's as relaxed, and those by extent count from form A. Directions and planes are in the conventional cell, and stand for their equivalents, which together may span more dimensions than one path does. All but the lowest had a lighter search, and so are upper bounds.", "r2SCAN_barriers_by_extent_of_travel_eV": {"along [1 -1 0]": 2.58, "in all three dimensions": 2.61}}, "path": {"about": "Structures and energies here are r²SCAN's as relaxed, before the final single points, and energies count from form A. A letter stands for all of a form's copies by symmetry, and a hop may be taken either way. Up to five of the lowest forms are listed, with those on the path. Other atoms than those named may lie well off their sites.", "forms": {"A": {"r2SCAN_energy_eV": 0.0, "is": "Ru between the sites. Nearest to the guest are 6 O at 2.05 to 2.16 Å."}, "B": {"r2SCAN_energy_eV": 1.47, "is": "Ru between the sites. Nearest to the guest are 3 O at 1.87 to 1.91 Å."}, "C": {"r2SCAN_energy_eV": 1.95, "is": "Ru on a site of Sn, with a displaced Sn atom 2.4 Å from it. Nearest to the guest are 3 O at 1.96 to 2.00 Å, 3 O at 2.28 to 2.38 Å and 1 Sn at 2.42 Å."}, "D": {"r2SCAN_energy_eV": 2.1, "is": "Ru between the sites. Nearest to the guest are 6 O at 2.00 to 2.27 Å and 1 Sn at 2.46 Å."}, "E": {"r2SCAN_energy_eV": 4.43, "is": "Ru between the sites. Nearest to the guest are 3 O at 1.81 to 1.86 Å."}}, "hops": [{"hop": 1, "between": ["D", "A"], "largest_moves": "Ru by 1.7 Å", "r2SCAN_energies_along_it_eV": [2.1, 2.18, 2.58, 1.48, 1.49, 0.4, 0.0], "is_the_highest": true, "its_moments_or_occupations_change_on_the_way": true}], "a_sequence_of_hops_that_repeats": [1, 1], "at_the_highest_saddle": "Nearest to the guest are 5 O at 1.95 to 2.23 Å."}, "other_spins_with_energies_over_this_lowest_form": [{"unpaired_electrons": 2, "lowest_form_eV": {"r2SCAN": 0.68}, "top_of_its_path_eV": {"r2SCAN": 1.88}}], "r2SCAN_as_relaxed_by_sites_in_the_supercell_eV": {"72": 2.68, "270": 2.58, "72, for the larger cell's form and saddle": 2.87}, "structures": {"about": "The cells are the host's r²SCAN ones. The atoms are those within 4.5 Å of the guest, in Å from it, as r²SCAN relaxed them. The saddle needn't lie beside the lowest form.", "space_group": "P4_2/mnm (136)", "conventional_cell_ang": [[4.76, 0.0, 0.0], [0.0, 4.76, 0.0], [0.0, 0.0, 3.2]], "supercell_ang": [[14.28, 0.0, 0.0], [0.0, 14.28, 0.0], [0.0, 0.0, 16.002]], "lowest_form": ["Ru 0.00 0.00 0.00", "O -1.10 -1.73 0.00", "O 1.08 1.74 0.00", "O -1.32 0.86 -1.48", "O 1.31 -0.87 -1.48", "O 1.31 -0.87 1.49", "O -1.32 0.86 1.48", "Sn 2.62 0.05 0.00", "Sn -2.63 -0.05 0.00", "Sn -0.02 -2.55 -1.63", "Sn -0.02 -2.54 1.63", "Sn 0.00 2.55 -1.62", "Sn 0.00 2.55 1.63", "O 0.94 -3.34 0.00", "O -0.97 3.34 0.00", "O 0.90 1.49 -3.16", "O 0.90 1.49 3.17", "O -0.92 -1.49 -3.17", "O -0.92 -1.49 3.17", "O 3.32 0.93 -1.65", "O 3.32 0.93 1.65", "O -3.34 -0.92 -1.64", "O -3.34 -0.92 1.65", "Sn 2.32 0.01 -3.21", "Sn 2.32 0.01 3.21", "Sn -2.34 -0.01 -3.21", "Sn -2.34 -0.01 3.21", "O 3.85 -1.49 0.00", "O -3.87 1.50 0.00", "O 1.46 3.94 -1.61", "O 1.46 3.94 1.61", "O -1.48 -3.93 -1.61", "O -1.48 -3.93 1.61"], "highest_saddle": ["Ru 0.00 0.00 0.00", "O -0.22 -0.01 -1.94", "O -0.20 -0.03 1.94", "O 2.07 -0.37 0.00", "O -0.58 -2.16 0.01", "O -2.22 -0.27 0.01", "Sn 1.28 2.12 0.01", "O -0.71 2.51 0.00", "Sn -1.68 -1.44 -1.72", "Sn -1.68 -1.44 1.73", "O 1.89 2.08 -1.85", "O 1.89 2.07 1.87", "Sn 0.79 1.07 -3.29", "Sn 0.79 1.06 3.30", "O 1.69 -2.78 -1.61", "O 1.69 -2.78 1.61", "Sn 3.12 -1.30 -1.60", "Sn 3.12 -1.30 1.61", "Sn 0.82 -3.74 0.00", "O 2.25 -0.38 -3.22", "O 2.25 -0.38 3.23", "O -3.03 1.97 -1.61", "O -3.03 1.97 1.62", "Sn -3.94 1.08 0.00", "O -0.73 -2.36 -3.27", "O -0.74 -2.37 3.28", "O -0.66 2.53 3.19", "O -0.66 2.53 -3.19", "Sn -1.65 3.48 -1.64", "Sn -1.65 3.48 1.64", "O -2.59 -0.47 -3.26", "O -2.59 -0.46 3.26", "O -3.09 -2.82 -1.57", "O -3.09 -2.82 1.58"]}, "notes_on_the_results": {"doubts": ["At the highest saddle the closed shell isn't the lowest electronic state. With opposite spins free to part, and no net moment, a single point is lower in r²SCAN by 0.67 eV; in HSE06, on r²SCAN's structure in the smaller cell, by 0.50 eV; in HSE06, at its own highest saddle in the smaller cell, by 0.47 eV. In r²SCAN a state with two unpaired electrons is 0.92 eV lower than the closed shell. The barrier as calculated is the closed shell's, and so may be too high.", "If the spin changes on the way, to 2 unpaired electrons, the barrier in r²SCAN could be as low as 1.88 eV. The crossing between the spins wasn't calculated."]}, "warnings_in_any_run_including_those_set_aside": {"cutoff_below_recommended": "The cutoff of 420 eV is below the recommended 500 eV.", "changed_orbitals": "An atom's p, d or f electrons moved to other orbitals or atoms between two SCF runs.", "neb_electronic_states": "The barrier may be based on energies from two different electronic states.", "neb_end_point": "The last end point has a residual force of 0.0603 eV/Å, so the barrier from this end point is underestimated.", "changed_spin": "The magnetic moment of an atom or the cell changed by 0.2 Bohr magnetons between two SCF runs.", "barrier_in_doubt": "The path is highest at an end point, so it has no barrier, to the accuracy of force_tolerance.", "lost_moment": "An atom or the cell lost its initial magnetic moment.", "changed_order": "The magnetic order differs from the initial order or from that of an earlier SCF run.", "gap_may_close": "The band gap may be spurious or overestimated because this calculation uses exact exchange with too few k-points."}, "run_times": ["a first look at one charge, with several r²SCAN relaxations side by side, in our DFT code (73 atoms): 363 s on 16 vCPUs (AMD EPYC).", "a stretch of the search, which is many r²SCAN relaxations and elastic bands, in our DFT code, 9 runs (73 to 271 atoms): 2,786 to 7,014 s each on 16 vCPUs (AMD EPYC, Intel Xeon).", "r²SCAN single point, in our DFT code, 7 runs (73 atoms): 8 to 21 s each on 16 vCPUs (AMD EPYC).", "r²SCAN single point, at the higher cutoff and on the finer mesh, in our DFT code, 5 runs (271 atoms): 402 to 1,060 s each on 16 vCPUs (AMD EPYC, Intel Xeon).", "relaxations in r²SCAN and then in HSE06, in our DFT code, 2 runs (73 atoms): 40 to 252 s each on 16 vCPUs (AMD EPYC).", "elastic bands in r²SCAN and then in HSE06, with their ends' relaxations, in our DFT code, 3 runs (73 atoms): 506 to 2,002 s each on 16 vCPUs (AMD EPYC).", "HSE06 single point, in our DFT code, 2 runs (73 atoms): 58 to 84 s each on 16 vCPUs (AMD EPYC).", "r²SCAN single points that test a closed shell against spin-polarised states, in our DFT code (271 atoms): 1,033 s on 16 vCPUs (AMD EPYC).", "r²SCAN and HSE06 single points that test a closed shell against spin-polarised states, in our DFT code, 2 runs (73 atoms): 363 to 388 s each on 16 vCPUs (AMD EPYC).", "a stretch of the search, which is many r²SCAN relaxations and elastic bands, in our DFT code, 2 runs (271 atoms): 6,721 to 6,978 s each on 32 vCPUs (AMD EPYC)."]}